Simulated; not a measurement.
{"formula": "ScPuBr5", "space_group": "P2_1/m", "property": "magnetic ground state among collinear orders", "method": {"name": "r²SCAN+rVV10", "program": "dft", "known_error": "On compounds of Ce, Yb and the actinides in our tests, it told rightly whether a magnet has a net moment or is an antiferromagnet in 29 of 41, and gave moments to 30 of 43 that have no magnetic order."}, "notes": ["The moments are spins alone, and a site's is that within a sphere whose radius is about 0.4 of its atom's shortest bond.", "The values with spin–orbit coupling rest on a further run, with no atom moved and the spins started along c. All the others leave it out. A small change in an actinide's spin doesn't show that the coupling matters little.", "A partly filled 5f shell has several states in r²SCAN, and a calculation can end in one that is up to 0.1 eV per atom above the lowest, with another gap and another ranking of the magnetic orders.", "The moments on plutonium are the spins alone, without the orbital moment, which opposes the spin and is usually as large or larger. The real moments on plutonium, and their order, may be quite different, or they may vanish. With five 5f electrons plutonium's real moment is about 1 μB at most, and with six it is zero, so a larger spin here doesn't mean a larger real moment.", "r²SCAN puts the filled 5f levels of plutonium too high and the empty ones too low, so the real gap may be much wider than r²SCAN's, as it was by 1.5 to 2 eV in our tests of three dioxides.", "The ground state's two gaps alone don't show whether spin–orbit coupling has inverted the bands."], "caution": "Some of these results are doubtful; see the notes after them.", "structure": {"cell": {"a": 7.658, "b": 3.944, "c": 13.074, "beta": 89.15}, "sites": [["Sc", "2e", 0.0789, 0.25, 0.1499], ["Pu", "2e", 0.5637, 0.25, 0.6602], ["Br", "2e", 0.1464, 0.25, 0.7895], ["Br", "2e", 0.1411, 0.25, 0.3582], ["Br", "2e", 0.4436, 0.25, 0.1674], ["Br", "2e", 0.6759, 0.25, 0.4332], ["Br", "2e", 0.8161, 0.25, 0.9845]], "relaxed_in": "r²SCAN+rVV10", "starting_structure": "a calculated one from the Alexandria database"}, "values": {"magnetic_order": "ferromagnetic", "kind_of_order_is_decided_in_this_method": false, "net_moment_μB_per_formula_unit": 6.0, "magnetisation_T": 0.35, "site_moments_μB": {"Sc": 0.27, "Pu": 5.21}, "with_spin_orbit": {"sizes_of_spin_moments_μB": {"Sc": 0.29, "Pu": 5.03}, "net_spin_moment_μB_per_formula_unit": 5.86}, "without_it_on_the_same_k_points": {"sizes_of_spin_moments_μB": {"Sc": 0.27, "Pu": 5.21}, "net_spin_moment_μB_per_formula_unit": 6.0}, "list_of_orders": [{"order": "parallel spins", "energy_meV_per_magnetic_atom": 0}, {"order": "spins opposed in none of the Pu–Pu pairs at 3.94 Å, none at 4.74 Å, none at 7.66 Å and all at 9.14 Å", "energy_meV_per_magnetic_atom": 0.5}, {"order": "spins opposed in none of the Pu–Pu pairs at 3.94 Å, none at 4.74 Å, all at 7.66 Å and all at 9.14 Å", "energy_meV_per_magnetic_atom": 2.6}, {"order": "spins opposed in none of the Pu–Pu pairs at 3.94 Å, none at 4.74 Å, all at 7.66 Å and none at 9.14 Å", "energy_meV_per_magnetic_atom": 3.1}, {"order": "spins opposed in all of the Pu–Pu pairs at 3.94 Å, half at 4.74 Å, none at 7.66 Å and half at 9.14 Å", "energy_meV_per_magnetic_atom": 76}]}, "ground_state": {"method": "r²SCAN+rVV10", "program": "dft", "energy_above_hull_meV_per_atom": 29}, "notes_on_the_results": {"notes": ["By their coarse meshes of k-points, the list's energies can be several meV off.", "The crystal's strongest bonds, judged by their lengths, formed layers before its relaxation, and now form a three-dimensional network.", "The magnetic order is undecided, since the lowest states are too close to rank with confidence. One of them has opposed spins and no net moment, and the values are for another.", "This is the lowest state found from 15 collinear starts. The list's distances and energies, per Pu, are from rougher runs with fewer k-points, on the structure relaxed from parallel spins. With the full k-points, and relaxed only where that promised a gain, the best other state lies 0.5 meV per Pu higher. The list leaves out further states, from +74 up."]}}